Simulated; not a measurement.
{"formula": "CaFeTi(PO4)3", "space_group": "R3c", "property": "Bader charges", "method": {"name": "r²SCAN+U (U = 2.5 eV on Fe and 1.4 eV on Ti), with Bader's analysis of the density", "program": "our DFT code", "known_error": "In our tests on over 100 crystals, our DFT code's and VASP's mean charges of an element differed by 0.01 e in the median, and by about 0.3 e at most, in perchlorates, where our DFT code's match a calculation with all the electrons."}, "notes": ["Sites are numbered by element in the order of the structure's list, and are given only where an element's atoms differ by 0.05 e or more.", "A Bader charge is not an oxidation state: in a salt it's usually smaller, and in an alloy it also counts how the atoms share the space.", "Our own script averages the atoms' charges, and gives any maximum of the density on a bond between two like atoms of a non-metal or metalloid to those atoms.", "The remaining notes are on the crystal's structure and ground state.", "In our tests on oxides, the gap in r²SCAN with a U missed measured ones by 0.5 eV on average, and was about as often too wide as too narrow.", "r²SCAN+U can choose the wrong magnetic order, or give one to a crystal that really has none."], "values": {"mean_charges_e": {"Ca": 1.69, "Fe": 2.09, "Ti": 2.5, "P": 3.91, "O": -1.5}, "charges_of_unlike_sites_e": {"O1": -1.51, "O2": -1.51, "O3": -1.44, "O4": -1.53}, "mean_basin_volumes_Å3": {"Ca": 13.2, "Fe": 7.3, "Ti": 6.9, "P": 2.8, "O": 16.0}}, "structure": {"cell": {"a": 8.578, "c": 21.729}, "sites": [["Ca", "6a", 0, 0, 0], ["Fe", "6a", 0, 0, 0.145], ["Ti", "6a", 0, 0, 0.3508], ["P", "18b", 0.043, 0.375, 0.4137], ["O", "18b", 0.0099, 0.1995, 0.6891], ["O", "18b", 0.0288, 0.1879, 0.4143], ["O", "18b", 0.1524, 0.4721, 0.4722], ["O", "18b", 0.1631, 0.4791, 0.7487]], "relaxed_in": "r²SCAN+U (U = 2.5 eV on Fe and 1.4 eV on Ti)", "starting_structure": "a calculated one from the Materials Project"}, "ground_state": {"method": "r²SCAN+U", "program": "our DFT code", "energy_above_hull_meV_per_atom": 0, "magnetic_order": "antiferromagnetic"}, "run_times": {"this_property": ["Our DFT code, r²SCAN+U single point with Bader charges (36 atoms, 108 k-points, spin-polarised): 73 s on 16 vCPUs (AMD EPYC)."]}}